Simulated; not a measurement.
{"formula": "NiAu2Zn", "space_group": "P4mm", "property": "plasma frequency and Fermi velocity", "method": {"name": "r²SCAN", "program": "The DFT code and BoltzTraP2 26.3.1", "known_error": "In our tests on 28 metals, its plasma frequencies missed the measured ones by 13% in the median and were mostly too high, most of all in the magnets Fe and FeSn, at 1.7 and 2.6 times the measured."}, "notes": ["BoltzTraP2 interpolated the bands from 315 irreducible k-points. The sums over the Fermi surface are at 300 K, without spin–orbit coupling. The plasma frequency is Drude's, unscreened. All electrons are taken to have one mean free path λ, which isn't calculated. Correlations that make electrons heavier are left out."], "structure": {"cell": {"a": 2.907, "c": 6.929}, "sites": [["Ni", "1a", 0, 0, 0], ["Au", "1a", 0, 0, 0.4504], ["Au", "1b", 0.5, 0.5, 0.7563], ["Zn", "1b", 0.5, 0.5, 0.194]], "relaxed_in": "r²SCAN", "starting_structure": "a calculated one from the Alexandria database"}, "values": {"plasma_frequency_eV": 6.43, "rms_fermi_velocity_1e5_m_per_s": 7.37, "resistivity_times_mean_free_path_1e-16_ohm_m2": 9.39, "lowest_plasma_frequency_eV": 6.09, "highest_plasma_frequency_eV": 7.06, "resistivity_times_mean_free_path_along_best_axis_1e-16_ohm_m2": 8.74, "resistivity_times_mean_free_path_along_worst_axis_1e-16_ohm_m2": 9.76}, "ground_state": {"method": "r²SCAN", "program": "dft", "energy_above_hull_meV_per_atom": 50, "magnetic_order": "none"}, "notes_on_the_results": {"notes": ["The plasma frequency is 6.09 eV in the ab plane and 7.06 along c, with a root mean square of 6.43. On their own k-mesh, these sums have 0.43 states per eV and atom at the Fermi level.", "The resistivity times λ is 9.76 × 10⁻¹⁶ Ω m² in the ab plane and 8.74 along c, with a harmonic mean of 9.39.", "The remaining notes are on the crystal's structure and ground state.", "Another structure of this formula, one built by analogy in space group P4/mmm, lies 29 meV per atom below the crystal."]}, "run_times": {"this_property": ["r²SCAN single point with band energies, 3 runs (4 atoms, 726 k-points): from 19 s (bands at 126 k-points) to 23 s (bands at 315 k-points) on 4 vCPUs (Intel Xeon), summing to 61 s.", "BoltzTraP2, band interpolation and Boltzmann transport, 2 runs (4 atoms, 5 bands): 14 s (315 irreducible k-points) and 19 s (126 irreducible k-points) on 4 vCPUs (AMD EPYC).", "Together these used 6.3 vCPU-minutes."]}}